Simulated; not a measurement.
{"material": "amorphous Ta₆₂Ge₁₇Ti₁₃Hf₈ oxide", "family": "optical oxide films and glasses", "design": {"base": "Ta", "second": "Ti", "second_percent": 13, "third": "Ge", "third_percent": 17, "fourth": "Hf", "fourth_percent": 8}, "nominal_atomic_percent": {"Ge": 5.14, "Hf": 2.42, "O": 69.79, "Ta": 18.73, "Ti": 3.93}, "method": "One cell of this glass, which learned potentials quenched from the melt and DFT then relaxed. One cell's values scatter about the glass's. Springs kept the hot anions from pairing. So fast a quench leaves more disorder than a real glass has, and the composition may really crystallise or unmix. VASP then calculated the cells in r²SCAN+rVV10 at one k-point, without spin. A cell counts as relaxed if no force is over 0.15 eV/Å. A learned potential proposes how the ions follow a strain or a field, and directions in which it slides are pinned. That can leave one cell's modulus a fifth too high. The moduli are Voigt's averages, an upper bound. Neighbours are counted within 1.32 times the cation's usual distance to its three nearest anions, and their means are over the cations. The mean bond length averages each kind of bond's median. The formation energy is from the elements' crystals and molecules, whose runs had their own cutoff and k-meshes, with no correction. The electrons' responses are plain r²SCAN's. The spectrum is of independent electrons on a finer mesh, with the empty bands raised by HSE06's shift. Tauc's line is fitted where α is 30,000 to 200,000 per cm, and no gap is given where it ends well below the cells' lowest transitions. The index is at 633 nm, from ε∞ in a finite field, with that spectrum's dispersion.", "check_against_measurements": {"summary": "Against measurements on dense films and bulk glasses of oxides and oxynitrides, this method's mean error, and its root-mean-square error in a change, were: density 1% low and 5% (45 cases); Young's modulus 18% low and 21% (29 cases); index 1% high and 3% (34 cases); dielectric constant κ 3% low and 37% (76 cases); Tauc gap 13% low and 23% (31 cases, and 1 with no value). Over amorphous materials of all sorts, they were 1% high and 2% for 50 bond lengths, and 1% high and 13% for 53 coordination numbers. No formation energy or thermal conductivity was compared.", "properties": {"density": {"bar": "met", "least_change_taken_as_resolved": "12%"}, "Young's modulus": {"bar": "missed, with an error in a change of 21% (23% among films), against a bar of 11% and 64% for predicting no change", "least_change_taken_as_resolved": "26%"}, "refractive index": {"bar": "missed, with an error in a change of 4.1% among films, against a bar of 3.5% and 19% for predicting no change", "least_change_taken_as_resolved": "7%"}, "dielectric constant κ": {"bar": "missed, with an error in a change of 37% (45% among films), against a bar of 15% and 90% for predicting no change", "least_change_taken_as_resolved": "57%"}, "Tauc gap": {"bar": "missed, with an error in a change of 23%, against a bar of 9% and 39% for predicting no change", "least_change_taken_as_resolved": "26%"}, "mean bond length": {"bar": "missed, with an error in a change of 2.7% among films, against a bar of 2% and 22% for predicting no change", "least_change_taken_as_resolved": "4%"}, "mean coordination number": {"bar": "missed, with an error in a change of 13% (15% among films), against a bar of 10% and 69% for predicting no change", "least_change_taken_as_resolved": "17%"}}}, "atoms_in_the_cell": {"Ge": 5, "Hf": 3, "O": 69, "Ta": 18, "Ti": 4}, "density_g_per_cm3": 7.047, "youngs_modulus_gpa": 98.613, "mean_coordination": 5.5, "mean_bond_length_angstrom": 1.959, "formation_energy_ev_per_atom": -2.917, "static_dielectric_constant": 18.427, "refractive_index": 2.103, "tauc_gap_ev": 4.569, "bulk_modulus_gpa": 70.98, "shear_modulus_gpa": 38.871, "electronic_dielectric_constant": 4.249, "hse06_gap_between_levels_at_gamma_ev": 4.177, "failures": [], "structure_from_the_learned_potential": {"cubic_cell_side_angstrom": 10.888, "positions_angstrom": {"Ge": [[8.125, 1.564, 4.689], [10.276, 4.911, 7.448], [3.507, 1.827, 5.521], [1.607, 5.073, 2.988], [6.472, 3.336, 9.512]], "Hf": [[2.805, 8.185, 2.827], [2.911, 5.349, 10.187], [7.268, 2.047, 1.132]], "O": [[7.628, 8.704, 6.932], [4.869, 5.83, 9.192], [0.968, 0.805, 6.84], [8.207, 8.235, 1.612], [5.735, 10.559, 7.478], [9.573, 1.068, 5.616], [9.706, 4.554, 9.054], [3.976, 3.282, 6.335], [7.243, 0.119, 5.128], [8.448, 4.966, 3.549], [2.515, 9.182, 1.023], [6.126, 5.779, 6.491], [7.919, 2.381, 9.752], [8.374, 0.095, 7.734], [3.481, 0.224, 6.255], [9.266, 9.824, 4.081], [10.326, 8.886, 6.123], [7.315, 7.627, 9.92], [4.361, 6.899, 3.395], [6.915, 4.763, 10.375], [2.981, 3.453, 10.835], [3.749, 6.001, 5.946], [10.526, 9.24, 0.637], [5.866, 3.517, 7.948], [2.382, 8.011, 7.127], [10.549, 1.134, 9.171], [3.319, 1.343, 1.718], [5.464, 2.296, 10.557], [0.519, 9.572, 8.709], [4.1, 9.732, 3.246], [10.468, 2.884, 4.092], [1.969, 2.103, 4.796], [8.889, 0.815, 0.646], [2.433, 7.465, 9.833], [8.941, 5.345, 6.424], [5.087, 8.628, 8.781], [0.231, 4.368, 2.17], [8.741, 3.532, 1.229], [7.519, 3.046, 5.404], [1.338, 5.262, 4.716], [10.367, 7.258, 9.529], [3.196, 4.261, 2.901], [0.976, 5.325, 10.565], [4.367, 10.736, 10.76], [4.822, 8.498, 5.8], [0.171, 3.49, 6.855], [1.707, 0.528, 10.726], [2.94, 9.967, 8.713], [0.266, 0.951, 2.224], [0.0, 2.831, 0.331], [7.182, 7.037, 4.358], [4.736, 1.603, 4.291], [4.93, 8.002, 0.399], [1.758, 7.84, 4.633], [1.101, 9.515, 3.042], [4.342, 5.534, 0.764], [9.275, 6.15, 0.834], [6.546, 6.066, 1.739], [2.871, 1.667, 8.84], [8.839, 9.498, 9.604], [1.898, 6.559, 2.127], [5.855, 3.266, 2.073], [2.834, 4.838, 8.23], [9.903, 7.183, 3.509], [6.859, 10.851, 9.857], [6.267, 0.508, 1.958], [8.377, 1.844, 2.981], [5.734, 4.914, 4.248], [0.56, 6.271, 7.296]], "Ta": [[4.627, 0.531, 2.764], [4.154, 9.642, 7.215], [9.144, 8.013, 10.817], [4.967, 4.802, 2.488], [3.52, 1.696, 10.638], [5.408, 6.925, 4.994], [8.66, 10.028, 6.085], [10.172, 2.58, 2.238], [0.941, 10.373, 1.239], [8.806, 0.641, 9.669], [10.667, 8.664, 4.25], [6.893, 9.446, 8.653], [7.6, 4.904, 5.157], [1.361, 0.46, 8.581], [4.499, 4.769, 7.359], [1.088, 7.834, 8.587], [10.238, 4.535, 10.886], [5.952, 6.443, 10.725]], "Ti": [[8.291, 6.649, 2.522], [1.966, 6.527, 5.894], [3.824, 9.121, 10.382], [0.317, 2.178, 5.624]]}}, "structure_relaxed_by_dft": {"cubic_cell_side_angstrom": 10.87, "positions_angstrom": {"Ge": [[8.118, 1.512, 4.678], [10.265, 4.905, 7.432], [3.505, 1.82, 5.521], [1.574, 5.085, 2.982], [6.477, 3.336, 9.459]], "Hf": [[2.82, 8.178, 2.829], [2.885, 5.338, 10.143], [7.233, 2.03, 1.105]], "O": [[7.645, 8.654, 6.963], [4.878, 5.798, 9.148], [0.966, 0.791, 6.809], [8.199, 8.235, 1.645], [5.728, 10.527, 7.468], [9.575, 1.04, 5.602], [9.656, 4.558, 9.03], [3.941, 3.287, 6.336], [7.231, 0.066, 5.115], [8.415, 4.942, 3.545], [2.515, 9.192, 1.042], [6.147, 5.778, 6.451], [7.91, 2.367, 9.711], [8.362, 0.094, 7.718], [3.477, 0.216, 6.259], [9.27, 9.771, 4.077], [10.339, 8.854, 6.13], [7.296, 7.637, 9.932], [4.365, 6.869, 3.354], [6.937, 4.762, 10.327], [2.958, 3.447, 10.796], [3.771, 5.994, 5.911], [10.519, 9.245, 0.66], [5.886, 3.523, 7.887], [2.402, 7.989, 7.121], [10.538, 1.199, 9.133], [3.294, 1.308, 1.724], [5.449, 2.317, 10.515], [0.471, 9.583, 8.681], [4.11, 9.719, 3.268], [10.422, 2.9, 4.108], [1.973, 2.082, 4.766], [8.902, 0.838, 0.648], [2.428, 7.458, 9.836], [8.934, 5.323, 6.394], [5.059, 8.609, 8.772], [0.186, 4.39, 2.174], [8.687, 3.534, 1.213], [7.496, 2.985, 5.417], [1.336, 5.251, 4.722], [10.358, 7.263, 9.532], [3.16, 4.262, 2.882], [0.958, 5.305, 10.528], [4.359, 10.719, 10.736], [4.825, 8.484, 5.785], [0.211, 3.49, 6.859], [1.687, 0.548, 10.703], [2.897, 9.925, 8.712], [0.273, 0.98, 2.264], [10.851, 2.838, 0.345], [7.184, 7.08, 4.281], [4.755, 1.608, 4.299], [4.909, 7.981, 0.408], [1.791, 7.809, 4.636], [1.12, 9.515, 3.064], [4.341, 5.505, 0.729], [9.248, 6.158, 0.836], [6.524, 6.041, 1.728], [2.897, 1.647, 8.811], [8.834, 9.496, 9.603], [1.871, 6.576, 2.116], [5.807, 3.23, 2.066], [2.794, 4.892, 8.173], [9.926, 7.134, 3.503], [6.85, 10.841, 9.873], [6.273, 0.483, 1.948], [8.342, 1.846, 2.974], [5.736, 4.912, 4.23], [0.545, 6.288, 7.293]], "Ta": [[4.637, 0.533, 2.767], [4.127, 9.598, 7.211], [9.126, 8.016, 10.825], [4.938, 4.793, 2.475], [3.508, 1.687, 10.62], [5.422, 6.924, 4.959], [8.664, 9.98, 6.087], [10.124, 2.589, 2.237], [0.949, 10.391, 1.268], [8.816, 0.639, 9.647], [10.691, 8.628, 4.254], [6.875, 9.444, 8.652], [7.574, 4.832, 5.159], [1.348, 0.47, 8.558], [4.5, 4.787, 7.344], [1.082, 7.849, 8.582], [10.181, 4.543, 0.0], [5.955, 6.412, 10.728]], "Ti": [[8.279, 6.669, 2.592], [1.98, 6.488, 5.91], [3.803, 9.092, 10.379], [0.323, 2.184, 5.602]]}}, "run_times": ["melt and quench on the learned potential PET-MAD-S 1.6 (with VASP's single points, to correct its pressure), 6 runs (96 to 103 atoms): 8,172 to 16,192 s each on 4 vCPUs (AMD EPYC).", "r²SCAN+rVV10 relaxation in VASP, 6 runs (96 to 103 atoms): 836 to 5,919 s each on 16 vCPUs (AMD EPYC, Intel Xeon).", "r²SCAN response to a field in VASP, 4 runs (96 to 103 atoms): 1,675 to 2,764 s each on 16 vCPUs (AMD EPYC, Intel Xeon).", "r²SCAN+rVV10 force constants in VASP, 4 runs (96 to 103 atoms): 1,247 to 1,884 s each on 16 vCPUs (AMD EPYC, Intel Xeon).", "r²SCAN+rVV10 elastic constants in VASP, 6 runs (96 to 103 atoms): 1,409 to 2,669 s each on 16 vCPUs (AMD EPYC, Intel Xeon).", "HSE06 levels in VASP, 4 runs (96 to 103 atoms): 251 to 373 s each on 16 vCPUs (AMD EPYC, Intel Xeon).", "r²SCAN optical spectrum in VASP, 4 runs (96 to 103 atoms): 886 to 1,128 s each on 16 vCPUs (AMD EPYC, Intel Xeon)."]}